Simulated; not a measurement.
{"formula": "Pd2MnAl", "space_group": "P4/mmm", "property": "electric field gradients and quadrupole couplings", "method": {"name": "r²SCAN", "program": "our DFT code", "known_error": "In our tests on 74 crystals, none a known magnet or with a U, 83 quadrupole couplings lay typically 10% from the measured ones, but small ones can be far off, and in four salts with nearly degenerate d orbitals Fe's Mössbauer splittings were mostly 1.6 to 3 times too large."}, "notes": ["The gradients are for atoms at rest. Vzz is the tensor's principal value of largest size. A coupling is the size of eQVzz/h, for the isotope's tabulated quadrupole moment Q (Stone, IAEA, INDC(NDS)-0833, 2021).", "The gradient at Pd is what is left of large parts that cancel. In our repeats of gradients over 0.3 × 10²¹ V/m² that passed our other checks, our DFT code's and VASP's sizes differed by over a quarter at 3 of 36 sites of Pd and 12 of 55 of Pt.", "The gradients are those of the magnetic state, whose order, uneven filling of the orbitals or slight distortion can give a site a gradient or an asymmetry that the structure's symmetry forbids. Where it makes a site's atoms differ, the largest is given. An NQR line leaves out the hyperfine field of that order, which would split it.", "The remaining notes are on the crystal's structure and ground state.", "r²SCAN can give a metal moments that are too large, or that the real one lacks, and can choose the wrong order."], "caution": "Some of these results are doubtful; see the notes after them.", "structure": {"cell": {"a": 2.89, "c": 6.944}, "sites": [["Pd", "2g", 0, 0, 0.2679], ["Mn", "1c", 0.5, 0.5, 0], ["Al", "1d", 0.5, 0.5, 0.5]], "relaxed_in": "r²SCAN", "starting_structure": "a calculated one from the Alexandria database"}, "values": {"sites": {"Pd": {"Vzz_1e21_V_per_m2": 2.45, "asymmetry": 0.0, "isotope": "105Pd", "quadrupole_coupling_size_MHz": 39.1, "highest_NQR_line_MHz": 11.7}, "Mn": {"Vzz_1e21_V_per_m2": -2.29, "asymmetry": 0.0, "isotope": "55Mn", "quadrupole_coupling_size_MHz": 18.3, "highest_NQR_line_MHz": 5.49}, "Al": {"Vzz_1e21_V_per_m2": -0.39, "asymmetry": 0.0, "Vzz_axis": "along c", "isotope": "27Al", "quadrupole_coupling_size_MHz": 1.39, "highest_NQR_line_MHz": 0.417}}}, "ground_state": {"method": "r²SCAN", "program": "our DFT code", "energy_above_hull_meV_per_atom": 5, "magnetic_order": "antiferromagnetic"}, "notes_on_the_results": {"notes": ["By Löwdin's projections, Al's p orbital along the axis of Vzz holds 0.90 electrons, and the two across it 0.76 each on average. These counts move charge from anions to cations, so they compare only between sites with like neighbours, and to about 0.03 electron. In our tests an imbalance of under 0.2 electron followed the gradient poorly.", "At Pd and Mn, a coarser mesh of k-points may change the gradient by up to a quarter, or by 0.04 × 10²¹ V/m² where it is small."]}, "run_times": {"this_property": ["Our DFT code, r²SCAN single point with electric field gradients, 2 runs (8 atoms, spin-polarised): 14 s (1,728 k-points) and 28 s (3,200 k-points) on 16 vCPUs (Intel Xeon).", "Our DFT code, r²SCAN single point (8 atoms, 800 k-points, spin-polarised): 51 s on 4 vCPUs (Intel Xeon).", "Together these used 15 vCPU-minutes."]}}